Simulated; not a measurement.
{"formula": "CaTl", "space_group": "Pm-3m", "property": "Bader charges", "method": {"name": "r²SCAN, with Bader's analysis of the density", "program": "our DFT code", "known_error": "In our tests on over 100 crystals, our DFT code's and VASP's mean charges of an element differed by 0.01 e in the median, and by about 0.3 e at most, in perchlorates, where our DFT code's match a calculation with all the electrons."}, "notes": ["A Bader charge is not an oxidation state: in a salt it's usually smaller, and in an alloy it also counts how the atoms share the space.", "Our own script averages the atoms' charges, and gives any maximum of the density on a bond between two like atoms of a non-metal or metalloid to those atoms.", "Electrons between the atoms, as in an electride, count as an atom's unless the density has a maximum there.", "The values leave out spin–orbit coupling."], "values": {"mean_charges_e": {"Ca": 1.33, "Tl": -1.33}, "mean_basin_volumes_Å3": {"Ca": 15.7, "Tl": 41.7}}, "structure": {"cell": {"a": 3.857}, "sites": [["Ca", "1a", 0, 0, 0], ["Tl", "1b", 0.5, 0.5, 0.5]], "relaxed_in": "r²SCAN", "starting_structure": "a measured one from the Crystallography Open Database"}, "ground_state": {"method": "r²SCAN", "program": "our DFT code", "energy_above_hull_meV_per_atom": 0, "magnetic_order": "none"}, "run_times": {"this_property": ["Our DFT code, r²SCAN single point with Bader charges (2 atoms, 3,456 k-points): 4 s on 4 vCPUs (AMD EPYC)."]}}